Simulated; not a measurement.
{"title": "A matched pair for the selective deposition of ZrO₂: Zr(NMe₂)₄, with no inhibitor, on Cu(111) and on ZrO₂", "precursor": "Zr(NMe₂)₄ [tetrakis(dimethylamido)zirconium]", "series": ["Selective deposition: each precursor, with no inhibitor, on two surfaces. The first is bare Cu(111), and the second is hydroxylated monoclinic ZrO₂(-111), with 4.5 bridging OH per nm²", "Selective deposition: Zr(NMe₂)₄ [tetrakis(dimethylamido)zirconium], with no inhibitor, on two surfaces. The first is bare Cu(111), and the second is each member in turn"], "method": "Plane-wave PAW DFT, on periodic slabs. Learned potentials quenched any glass and proposed the poses and paths, and r²SCAN+rVV10 refined the lowest, so it gives the structures, bond lengths and charges. The other functionals' energies are single points on those structures, with hybrids only where the slab has a gap. A lower pose or path may exist, and only a few sorts of first reaction were searched.", "known_errors": "Such calculations failed our test of whether they predict a measured selectivity. A kinetic rule, which we fixed beforehand, turned their energies into a call of growth on one surface, on the other, or with no selectivity. It was right for 22 of 50 published cases (44%), where always saying “no selectivity” is right for 25. Of the 25 selective cases it got 6 and had 3 backwards, and it called 9 of the other 25 selective. Where all the functionals agreed it was right for 19 of 38. On 24 further cases it got 11, as does that same guess. This tests the slabs, the energies and that rule together, and says nothing of any one energy's accuracy. The simpler comparisons of rates that are given here weren't tested themselves, and neither they nor the methods' agreement should be read as a forecast of whether or where a film grows. Each surface is one small, ideal patch, which is taken to stay as it is. A rate is that of the most reactive site that was found, however scarce, so a face with few such sites can seem as reactive as one with many. Steps, grain boundaries, dirt, later reactions, the precursor's decomposition in the gas and the growth of nuclei are left out, so a ratio of first steps' rates isn't a film's selectivity. This method's transition states missed our check against measurements: r²SCAN+rVV10 put 18 of 19, mostly of small molecules on silicon and metals, lower against the gas than experiments do, and was off by 0.38 eV on average (76% of their mean size, or 3.7 decades in a rate at 250 °C), and rev-vdW-DF2 by 0.30 eV (59%). A second check judged r²SCAN+rVV10's mean errors by pass marks that we fixed beforehand. Its measurements are mostly of small molecules, and its desorptions mostly of weakly bound ones, near 200 K. The 55 free-energy barriers to desorption from metals were 22% off, mostly too high, which passes, but is no better than guessing one value for all (rev-vdW-DF2 was 30% off, mostly too low, and misses). Without Au and Ag r²SCAN+rVV10's error is 32%, which would miss. The 31 on bare oxides and graphite were 18% off, which passes (rev-vdW-DF2 was 29% off, and misses). The 20 prefactors of desorption were 1.5 decades off, mostly too high, which only just passes, but is no better than guessing one value for all. The 16 free-energy barriers to a first reaction on metals were 26% off, mostly too low, which misses (rev-vdW-DF2 was 26% off, mostly too low, and misses). The 14 free-energy barriers to a layer's decomposition on metals were 51% off, mostly too high, which misses, and is no better than guessing one value for all (rev-vdW-DF2 was 50% off, and misses). The worst was four times too high, in a perfect layer that left its fragments no free site, and 3 more layers gave no value. The 10 chances that a precursor reacts at a collision were 4.2 decades off, too high in 8, which misses, and is no better than guessing one value for all (rev-vdW-DF2 was 4.0 decades off, too high in 8, and misses). About half of those references are our estimates from the dose that saturates a face, whereas the calculation is for its best site. The 12 chances that H₂ or CH₄ reacts at a collision with a metal were 1.6 decades off, too high in 12, which passes (rev-vdW-DF2 was 1.0 decades off, too high in 10, and passes). The 43 full layers' densities were 27% off, which misses. On metals the outcome was right for 42 of 43 molecules that react on heating, and 18 of 27 that leave whole, which misses. Another 5 of its slowest cases hadn't ended. No rate was checked for a precursor of Mo, Ru or Hf, on a native oxide, or for any precursor on a layer.", "definitions": "Energies are electronic ones, in eV, with no zero-point term. A binding energy, a top and a reaction energy count from the surface and the molecule apart, and are negative where they lie lower. A reaction's top is its highest saddle, or what stands in for one, and its products may lie higher still. Its barrier is that top above the whole molecule's bound state, as it's given. No barrier was searched between that state and the gas or a path's start, so the desorption barrier is taken as the binding's size. A reaction's values are those of the site where its path was followed, and its product may lie lower at another. A table of the fastest reaction's rates takes each method's own fastest at each temperature. A star marks what is bound to the surface, and ·H a molecule or ligand that has taken up a hydrogen.", "rates": {"about": "Rates are by transition-state theory, from each named method's energies on r²SCAN+rVV10's structures, with a value for each temperature. The spread is the range of the methods' logarithms. rev-vdW-DF2 and optB88-vdW are close kin, so their agreement shows little. Gases are ideal, with their translation, rigid rotation, symmetry number and spin. Calculated vibrations are r²SCAN+rVV10's harmonic ones, of the whole molecule and of the surface's light atoms that it engages. A small imaginary one counts as real, and any under 50 cm⁻¹ is raised to that. Estimated vibrations come from a rule of ours, which turns a gas's rigid motions into soft vibrations and is fitted to calculated ones, so their prefactors are only typical ones. On 919 calculated states, most of them outside that fit, it misses the free energy's thermal part by 12% on average (about 13-fold in a rate at 280 °C), and by far more with bulky ligands, so it's shifted to match a like calculated state where there is one. Every site is taken to cover 0.2 nm², to match the calculated one, to ignore its neighbours and to trap each molecule that strikes it while it's empty. Desorption follows from that by detailed balance. “At once” marks a constant over kT/h, about 10¹³ s⁻¹, where this theory fails and no spread is given. A reaction's rate is how fast an unreacted site is converted for good, if that were its only reaction. A product can fall back until its by-product leaves, or until a further step uses it up, which is assumed to take a second. Only the time that a site spends unreacted is counted, so a rate can exceed that step's. An H atom that splits off an arriving molecule on a metal is assumed not to return. The rate includes the wait for a molecule, so it can't exceed the collisions, and methods that all reach that limit may still differ on the barrier. Tunnelling, other conformers and a weakly bound molecule's free gliding are left out, so the spread isn't the whole error. These are single steps on an ideal face, and not rates of growth.", "celsius": [150, 250, 350], "pressures_Pa": {"precursor": 10}}, "surfaces": {"Cu(111)": {"is": "bare Cu(111)", "work_function_eV": {"r²SCAN+rVV10": 4.93}}, "ZrO₂": {"is": "hydroxylated monoclinic ZrO₂(-111), with 4.5 bridging OH per nm²", "note": "Every OH bridges two Zr, whereas half of those on the like face of HfO₂ are terminal, so the two differ in their sites as well as their cation.", "slab's_band_edges_from_the_vacuum_eV": {"r²SCAN+rVV10": {"highest_filled": -6.52, "lowest_empty": -2.09}, "HSE06-D3(BJ)": {"highest_filled": -7.22, "lowest_empty": -1.67}}}}, "precursor_on_the_clean_surfaces": {"Cu(111)": {"cell": "0.88 nm², 64 atoms before the gas, 4×4 k-points and 510 eV", "doubts": ["Some of these results are doubtful; see the notes after them."], "whole_molecule": {"held_by": "2 bonds between its N and the face's Cu and 4 bonds between its Zr and the face's Cu", "shortest_distances_Å": {"its N to the face's Cu": 2.04, "its Zr to the face's Cu": 2.91}, "its_most_stretched_bond": "Zr–N, by 12%", "bader_charge_of_the_bound_molecule_e": 0.05, "binding_energy_eV": {"r²SCAN+rVV10": -2.07, "rev-vdW-DF2": -1.43, "optB88-vdW": -1.67, "spread": "0.64 eV (31%)"}, "vibrations": "calculated", "desorption": {"log10_prefactor_per_second_at_250_C": 22.5, "log10_rate_constant_per_second": {"r²SCAN+rVV10": [-1.3, 3.3, 6.3], "rev-vdW-DF2": [6.3, 9.4, 11.5], "optB88-vdW": [3.4, 7.1, 9.6], "spread": [7.6, 6.1, 5.2]}}}, "fastest_reaction_by_r²SCAN+rVV10_at_250_C": {"equation": "Zr(NMe₂)₄ → C₈H₂₃N₄Zr* + H*, by C–H scission", "doubts": ["Some of these results are doubtful; see the notes after them."], "sort": "scission of one of its C–H bonds", "lengths_at_its_top_Å": {"C–H, parting": 1.68}, "bader_charge_of_the_gas's_atoms_at_its_end_e": 0.09, "barrier_eV": {"r²SCAN+rVV10": 0.86, "rev-vdW-DF2": 0.75, "optB88-vdW": 0.82, "spread": "0.11 eV (13%)"}, "top_eV": {"r²SCAN+rVV10": -1.21, "rev-vdW-DF2": -0.68, "optB88-vdW": -0.86, "spread": "0.53 eV (44%)"}, "reaction_energy_eV": {"r²SCAN+rVV10": -1.49, "rev-vdW-DF2": -0.93, "optB88-vdW": -1.11, "spread": "0.56 eV (38%)"}, "vibrations": "calculated and estimated", "log10_prefactor_per_second_at_250_C": 14.3, "notes_on_the_results": {"doubts": ["By r²SCAN+rVV10 at 250 °C its H could return within a second, so its rate holds only if that H is carried off.", "On its path the molecule comes near its periodic image, so the values include that contact.", "Its reaction energy is that of a lower form of the product, to which no way was calculated."]}}, "log10_rate_of_the_fastest_reaction_per_site_per_second": {"r²SCAN+rVV10": [4.2, 4.1, 4.1], "rev-vdW-DF2": [4.1, 3.0, 1.9], "optB88-vdW": [4.2, 4.1, 3.3], "spread": [0.1, 1.1, 2.2]}, "other_reactions": [{"equation": "Zr(NMe₂)₄ → Zr(NMe₂)₃* + NMe₂*", "doubts": ["Some of these results are doubtful; see the notes after them."], "r²SCAN+rVV10": {"top_eV": -1.5, "reaction_energy_eV": -1.8}, "notes_on_the_results": {"doubts": ["At 250 °C its product mostly falls back.", "On its path the molecule comes near its periodic image, so the values include that contact.", "Its reaction energy is that of a lower form of the product, to which no way was calculated."]}}], "notes_on_the_results": {"doubts": ["The bound molecule comes within 2.7 Å of its periodic image, so its energy includes that contact."]}}, "ZrO₂": {"cell": "1.33 nm², 126 atoms before the gas, 1×1 k-points and 540 eV", "doubts": ["Some of these results are doubtful; see the notes after them."], "whole_molecule": {"held_by": "2 bonds between its Zr and the face's O, 2 bonds between its N and the face's Zr and 1 hydrogen bond between its N and the face's H", "shortest_distances_Å": {"its Zr to the face's O": 2.18, "its N to the face's Zr": 2.41, "its N to the face's H": 1.94}, "its_most_stretched_bond": "Zr–N, by 14%", "bader_charge_of_the_bound_molecule_e": 0.07, "binding_energy_eV": {"r²SCAN+rVV10": -3.07, "rev-vdW-DF2": -2.44, "optB88-vdW": -2.83, "HSE06-D3(BJ)": -3.25, "ωB97M-V": -3.32, "spread": "0.88 eV (29%)"}, "vibrations": "calculated", "desorption": {"log10_prefactor_per_second_at_250_C": 25.5, "log10_rate_constant_per_second": {"r²SCAN+rVV10": [-9.2, -2.6, 1.9], "rev-vdW-DF2": [-1.7, 3.5, 7.0], "optB88-vdW": [-6.4, -0.2, 3.9], "HSE06-D3(BJ)": [-11.4, -4.3, 0.5], "ωB97M-V": [-12.2, -5.0, -0.1], "spread": [10.5, 8.5, 7.1]}}}, "fastest_reaction_by_r²SCAN+rVV10_at_250_C": {"equation": "O–H* + Zr(NMe₂)₄ → O–Zr(NMe₂)₃* + HNMe₂", "doubts": ["Its top is the highest structure on the lowest way through all that DFT's search calculated, and may be no true saddle.", "Some of these results are doubtful; see the notes after them."], "sort": "exchange of its NMe₂ with the face's O–H", "lengths_at_its_top_Å": {"O–H, parting": 1.18, "H–N, forming": 1.37, "Zr–O, forming": 2.15}, "barrier_eV": {"r²SCAN+rVV10": 0.15, "rev-vdW-DF2": 0.12, "optB88-vdW": 0.14, "HSE06-D3(BJ)": 0.16, "ωB97M-V": 0.25, "spread": "0.13 eV (87%)"}, "top_eV": {"r²SCAN+rVV10": -2.92, "rev-vdW-DF2": -2.32, "optB88-vdW": -2.69, "HSE06-D3(BJ)": -3.09, "ωB97M-V": -3.06, "spread": "0.77 eV (26%)"}, "reaction_energy_with_the_by_product_in_the_gas_eV": {"r²SCAN+rVV10": -3.21, "rev-vdW-DF2": -2.76, "optB88-vdW": -3.01, "HSE06-D3(BJ)": -3.55, "ωB97M-V": -3.41, "spread": "0.79 eV (25%)"}, "desorption_barrier_of_the_by_product_eV": {"r²SCAN+rVV10": 0.7, "rev-vdW-DF2": 0.63, "optB88-vdW": 0.76, "HSE06-D3(BJ)": 0.72, "ωB97M-V": 0.69, "spread": "0.13 eV (19%)"}, "vibrations": "calculated", "log10_prefactor_per_second_at_250_C": 13.0, "notes_on_the_results": {"doubts": ["An approximate top stands in for its transition state, so its rate is rough."]}}, "log10_rate_of_the_fastest_reaction_per_site_per_second": {"r²SCAN+rVV10": [4.2, 4.1, 4.1], "rev-vdW-DF2": [4.2, 4.1, 4.1], "optB88-vdW": [4.2, 4.1, 4.1], "HSE06-D3(BJ)": [4.2, 4.1, 4.1], "ωB97M-V": [4.2, 4.1, 4.1], "spread": [0.0, 0.0, 0.0]}, "other_reactions": [{"equation": "Zr(NMe₂)₄ → Zr(NMe₂)₃* + NMe₂*, with further changes of bonds", "doubts": ["Some of these results are doubtful; see the notes after them."], "r²SCAN+rVV10": {"top_eV": -1.64, "reaction_energy_eV": -4.16}, "notes_on_the_results": {"doubts": ["Another proposed path, which might be lower, came to nothing in DFT.", "Bonds other than its own changed too, and the energies include that.", "A path with a saddle 0.12 eV lower was passed over, for its poorer product or its other stages."]}}], "notes_on_the_results": {"doubts": ["The face has rearranged under the bound molecule, in that 1 of its Zr–O bonds parted. The binding includes that, and no barrier to it was searched for."]}}}, "comparison": {"about": "These are calculated steps on ideal slabs, and no forecast of whether or where a film grows, even where the methods agree. A rule that we built on such steps called 22 of 50 published cases of selective deposition rightly (44%), where always saying “no selectivity” gets 25. What follows comes from the same states as the rates above. The precursor's uptake is how often an empty site gains it for at least a second. Where the bound molecule stays that long, every collision is assumed to count, less any that a calculated saddle before that state turns back. Otherwise it's the collisions times the chance of its likeliest reaction that leaves its central atom there. It has a range where a product can fall back or carry that atom off, or where the whole molecule, if it ignored its neighbours, would fill most sites but leaves within a second, as the further step that uses that state up takes a second or no time. Where r²SCAN+rVV10 has a by-product leave within that second, its calculated exit is the further step, and gives no range.", "log10_of_the_precursor's_uptake_on_Cu(111)_over_that_on_ZrO₂": {"r²SCAN+rVV10": [0.0, 0.0, 0.0], "rev-vdW-DF2": [-0.1, -1.1, -2.2], "optB88-vdW": [0.0, -0.1, -0.9], "spread": [0.1, 1.1, 2.2]}, "at_250_C": "By r²SCAN+rVV10, on Cu(111) the precursor is taken up by reacting (Zr(NMe₂)₄ → C₈H₂₃N₄Zr* + H*, by C–H scission), at about 10^4 s⁻¹. On Cu(111) that holds only if the H that it loses doesn't return. On ZrO₂ the precursor binds by 3.1 eV and stays, and is assumed to be taken up at every collision, which is an upper limit, as any barrier on its way in is left out. On ZrO₂ the face has to rearrange to reach its bound state. Its calculated uptake is within tenfold on the two by r²SCAN+rVV10 and optB88-vdW, but at least tenfold faster on ZrO₂ by rev-vdW-DF2. It's over 1 s⁻¹ on both by all 3 methods."}, "run_times": {"about": "Measured hours of all the calculations that this pair draws on, most of which other records share. A card is a GPU.", "programs": ["dft", "dft", "PET-MAD-S 1.6.0", "simple-dftd3 1.7"], "r²SCAN+rVV10": {"core_hours": 684.34}, "rev-vdW-DF2": {"core_hours": 31.93}, "optB88-vdW": {"core_hours": 52.0}, "HSE06-D3(BJ)": {"core_hours": 49.18, "card_hours": 0.01}, "ωB97M-V": {"core_hours": 86.91, "card_hours": 0.02}, "searches, and other runs": {"core_hours": 206.95, "card_hours": 0.1}}}